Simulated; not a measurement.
{"formula": "Mn2VAl", "space_group": "Fm-3m", "property": "relaxed structure and ground state", "method": {"name": "vdW-DF3-opt2", "program": "VASP 6.6.1", "in_general": "The crystal is relaxed with density functional theory in VASP, a plane-wave PAW code, using vdW-DF3-opt2, a nonlocal van der Waals functional, with spin. DFT starts from a learned potential's guess (PET-MAD or PET-OMat) where that lies near the starting structure, and from the starting structure too where the guess goes far. A few collinear magnetic orders are tried wherever a moment survives, and the relaxation keeps the starting symmetry unless such an order lowers it. All this is at 0 K, for perfectly ordered crystals, without zero-point energy, spin–orbit coupling or a Hubbard U. VASP gives the energies, forces and stresses, and our own optimiser moves the atoms and the cell, with the stress corrected for the finite cutoff.", "caveats": ["This functional's exchange is a GGA's, which makes a magnetic insulator's gap far too narrow, or closes it. In our test rev-vdW-DF2 gave NiCl₂ 1.0 eV, where HSE06 gave 4.2."]}, "notes": ["This functional's exchange is a GGA's, which makes a magnetic insulator's gap far too narrow, or closes it. In our test rev-vdW-DF2 gave NiCl₂ 1.0 eV, where HSE06 gave 4.2."], "structure": {"cell": {"a": 5.767}, "sites": [["Mn", "8c", 0.25, 0.25, 0.25], ["V", "4a", 0, 0, 0], ["Al", "4b", 0.5, 0.5, 0.5]], "relaxed_in": "vdW-DF3-opt2", "starting_structure": "a calculated one from the Materials Project", "before_relaxation": {"space_group": "Fm-3m", "cell": {"a": 6.061}, "sites": [["Mn", "8c", 0.25, 0.25, 0.25], ["V", "4a", 0, 0, 0], ["Al", "4b", 0.5, 0.5, 0.5]]}}, "values": {"volume_Å3_per_atom": 11.98, "density_g_per_cm3": 6.51, "formation_energy_eV_per_atom": -0.327, "band_gap_eV": 0.0, "magnetic_order": "ferrimagnetic", "net_spin_moment_μB_per_formula_unit": 1.98, "largest_atomic_spin_moment_μB": 1.31}, "notes_on_the_results": {"notes": ["Relaxed Mn₂VAl: space group Fm-3m, 4 atoms in the primitive cell, 11.98 Å³ per atom, 6.51 g/cm³", "Neighbours: Mn has 4 V at 2.50 Å, 4 Al at 2.50 Å and 6 Mn at 2.88 Å. V has 8 Mn at 2.50 Å and 6 Al at 2.88 Å. Al has 8 Mn at 2.50 Å and 6 V at 2.88 Å.", "Formation energy: −0.327 eV per atom, from antiferromagnetic fcc Mn (space group Fm-3m, not its usual form), bcc V (space group Im-3m) and fcc Al (space group Fm-3m).", "Magnetism: ferrimagnetic, with a net moment of 1.98 μB per formula unit (μ₀M = 0.482 T). Spins are opposed in all of the Mn–V pairs at 2.50 Å and in none of the Mn–Mn pairs at 2.88 Å. The moments within atomic spheres, whose radii are about 0.4 of each atom's shortest bond and so grow with it, are Mn 1.31, V −0.65 μB.", "This is the lowest state found from 14 collinear starts. On the structure relaxed from parallel spins, rougher runs with fewer k-points give the states these energies in meV per Mn or V atom, by the share of pairs that are opposed: this order (all of Mn–V at 2.50 Å and none of Mn–Mn at 2.88 Å), 0; 3/4 of Mn–V at 2.50 Å and half of Mn–Mn at 2.88 Å (1.0 μB on Mn and 0.2 μB on V), +42; 2/3 of Mn–Mn at 2.88 Å (0.8 μB on Mn and no moment on V), +51. Some spins of a parallel start turned over by themselves, so there is no relaxed parallel state to compare with. The list leaves out further states, from +59 up.", "Band gap (vdW-DF3-opt2): none, so it is a metal. The density of states at the Fermi level, averaged over about 0.1 eV, is 0.74 per eV per atom. Its spin polarisation is 94%, in favour of the minority spin. It isn't a half-metal: the majority spin has a gap of 0.38 eV, but the Fermi level lies 0.11 eV below it."]}, "run_times": {"this_calculation": ["VASP, vdW-DF3-opt2 single point, 16 runs: from 25 s (4 atoms, 8×8×8 k-mesh, spin-polarised, light settings) to 3.0 min (8 atoms, 490 k-points, spin-polarised) on 16 vCPUs, summing to 24 min.", "The learned potential PET-OMat, finite-difference Hessian to precondition DFT's relaxation, 4 runs: from 15 s to 16 s (both of those: 4 atoms) on 4 vCPUs (AMD EPYC), summing to 61 s.", "VASP, vdW-DF3-opt2 relaxation, 4 runs (spin-polarised, 3 steps): from 74 s (4 atoms, 432 k-points) to 5.8 min (8 atoms, 490 k-points) on 16 vCPUs (AMD EPYC), summing to 13 min.", "VASP, vdW-DF3-opt2 single point with band energies (4 atoms, 13×13×13 k-mesh, bands at 107 k-points, spin-polarised): 97 s on 16 vCPUs (Intel Xeon).", "Together these used 10 vCPU-hours."]}}